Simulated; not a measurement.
{"formula": "Nb6PtC4", "space_group": "Cmcm", "property": "optical response and colour of a metal", "method": {"name": "r²SCAN", "program": "dft", "known_error": "In our tests on 21 metals, its reflectance near 633 nm missed the measured one by 4 percentage points in the median, but by 19 to 28 in copper, TiN and AuAl₂, and in an earlier test by 38 in VN."}, "notes": ["The spectrum is that of independent particles, without local fields or spin–orbit coupling. The free electrons' damping isn't calculated, but taken as 0.1 eV. The transitions between bands are smeared by 0.1 eV, and their lifetimes, which would smooth peaks and dips, are left out.", "A reflectance is a flat surface's at normal incidence, and the colour is that of its mirror reflection in daylight. They and ε are means over polarisations. The film is free-standing and has that mean ε, and the sunlight is AM1.5G. The sphere is far smaller than the wavelength, and a value for a range is a mean over photon energy.", "The lowest plasmon is taken as the first energy at which ε₁ rises through zero with an ε₂ under 2, or under 5 if that zero is sharp. The strongest peak of energy loss can lie far higher. Over 8 eV ε₁ often grazes zero, so the plasmon can be many eV wide, and another zero could have counted. Its energy hasn't been tested against measurement."], "values": {"unscreened_plasma_energy_of_free_electrons_eV": 3.3, "least_unscreened_plasma_energy_over_polarisations_eV": 2.36, "polarisation_of_plasmon_and_onset": "along a", "lowest_plasmon_eV": 21.58, "interband_onset_eV": null, "reflectance_percent": {"450 nm": 48, "550 nm": 52, "633 nm": 53, "650 nm": 54}, "permittivity_at_633_nm": {"ε1": 0.93, "ε2": 20}, "interband_ε2": {"0.5 eV": 87, "0.75 eV": 57, "1 eV": 45, "1.25 eV": 36, "1.5 eV": 28, "2 eV": 20, "3 eV": 15, "5 eV": 12}, "colour_CIELAB": {"L*": 77, "a*": -2, "b*": 3, "C*": 4}, "sunlight_absorbed_by_an_opaque_piece_percent": 41, "daylight_through_a_10_nm_film_percent": 22, "width_of_hyperbolic_range_eV": 0.0, "absorption_of_a_small_sphere_in_water_um2_per_um3": {"400 to 700 nm": 14, "700 to 1350 nm": 4.6}, "mean_interband_ε2_from_800_to_2500_nm": 47}, "structure": {"cell": {"a": 3.205, "b": 10.78, "c": 16.77}, "sites": [["Nb", "4a", 0, 0, 0], ["Nb", "4c", 0, 0.1395, 0.25], ["Nb", "8f", 0, 0.2809, 0.5776], ["Nb", "8f", 0, 0.4615, 0.148], ["Pt", "4c", 0, 0.8347, 0.25], ["C", "8f", 0, 0.0907, 0.1227], ["C", "8f", 0, 0.3612, 0.0397]], "relaxed_in": "r²SCAN", "starting_structure": "a calculated one from the Alexandria database"}, "ground_state": {"method": "r²SCAN", "program": "dft", "energy_above_hull_meV_per_atom": 30, "magnetic_order": "none"}, "notes_on_the_results": {"notes": ["The free electrons' plasma energy is 3.30 eV (4.5 along a, 2.4 along b and 2.7 along c). The plasmon is given for light polarised along a, where the crystal conducts best. That polarisation's ε₁ first rises through zero at 1.93 eV, but with an ε₂ of 16 that is too damped to count as a plasmon. The lowest zero that is sharp, or has little loss, is the plasmon at 21.58 eV.", "For light polarised along a, the ε₂ of the transitions between bands is already over 1 at 0.3 eV, the lowest energy that is looked at, so no onset is given. A clear window, in which it stays under 1 just above the plasmon, is looked for only where the plasmon lies under 5 eV.", "At 633 nm, by axis, ε is 0.54 + 16i along a, 2.5 + 21i along b and −0.22 + 25i along c. Depending on the polarisation, it reflects 49% along a, 52% along b and 57% along c, a contrast of 8 points.", "The absorption of a small sphere of it in water has no strong, clear peak between 0.5 and 5 eV, but rises to 41 μm² per μm³ by 5 eV. The sphere's plasmon needs ε₁ near −3.5 and a small ε₂.", "From 0.61 eV to 2.00 eV, ε₁ is negative for one polarisation and positive for another, and that is the widest of several such stretches. But to count as hyperbolic it has to be larger in size than ε₂ in both, and no such range is 0.05 eV wide. Within that stretch it comes nearest at 1.68 eV, where ε is −5.9 + 17i along a, 3.8 + 25i along b and −0.28 + 28i along c."]}, "run_times": {"this_property": ["r²SCAN single point with independent-particle optics (22 atoms, 216 k-points, 108-point k-mesh for the optics, 276 bands, k·p interpolation between the k-points): 67 s on 16 vCPUs (AMD EPYC)."]}}